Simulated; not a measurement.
{"formula": "CaNi6Si4", "space_group": "P-6m2", "property": "electric field gradients and quadrupole couplings", "method": {"name": "r²SCAN", "program": "our DFT code", "known_error": "In our tests on 74 crystals, 83 quadrupole couplings of various elements lay typically 10% from the measured ones, and within 25% four times in five, though small ones can be far off."}, "notes": ["The gradients are for atoms at rest. Vzz is the tensor's principal value of largest size. A coupling is the size of eQVzz/h, for the isotope's tabulated quadrupole moment Q (Stone, IAEA, INDC(NDS)-0833, 2021). A site's number counts its element's sites in the structure's order."], "caution": "Some of these results are doubtful; see the notes after them.", "structure": {"cell": {"a": 6.578, "c": 3.66}, "sites": [["Ca", "1a", 0, 0, 0], ["Ni", "3j", 0.5349, 0.4651, 0], ["Ni", "3k", 0.2057, 0.7943, 0.5], ["Si", "1c", "1/3", "2/3", 0], ["Si", "3k", 0.8032, 0.1968, 0.5]], "relaxed_in": "r²SCAN", "starting_structure": "a calculated one from the Alexandria database"}, "values": {"sites": {"Ca": {"Vzz_1e21_V_per_m2": -1.5, "asymmetry": 0.0, "Vzz_axis": "along c", "isotope": "43Ca", "quadrupole_coupling_size_MHz": 1.48, "highest_NQR_line_MHz": 0.317}, "Ni1": {"Vzz_1e21_V_per_m2": -1.78, "asymmetry": 0.13, "isotope": "61Ni", "quadrupole_coupling_size_MHz": 6.96, "highest_NQR_line_MHz": 3.49}, "Ni2": {"Vzz_1e21_V_per_m2": -4.12, "asymmetry": 0.04, "isotope": "61Ni", "quadrupole_coupling_size_MHz": 16.1, "highest_NQR_line_MHz": 8.07}, "Si1": {"Vzz_1e21_V_per_m2": -1.21, "asymmetry": 0.0}, "Si2": {"Vzz_1e21_V_per_m2": 2.75, "asymmetry": 0.53}}}, "ground_state": {"method": "r²SCAN", "program": "our DFT code", "energy_above_hull_meV_per_atom": 3, "magnetic_order": "none"}, "notes_on_the_results": {"notes": ["The gradient at Ni1 and Ni2 is less sure than the known error says. In our repeats of gradients over 0.3 × 10²¹ V/m² that passed our other checks, our DFT code's and VASP's sizes differed by over a quarter at 17 of 48 sites of Ni and 12 of 44 of Ir, against 4% of all others.", "At Ni1, Ni2, Si1 and Si2, a coarser mesh of k-points may change the gradient by up to a quarter, or by 0.04 × 10²¹ V/m² where it is small."]}, "run_times": {"this_property": ["Our DFT code, r²SCAN single point with electric field gradients, 2 runs (11 atoms): 38 s (896 k-points) and 59 s (1,700 k-points) on 4 vCPUs (AMD EPYC)."]}}